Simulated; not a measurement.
{"formula": "Cs2RbSb2Br9", "space_group": "P-3m1", "property": "Bader charges", "method": {"name": "r²SCAN+rVV10, with Bader's analysis of the density", "program": "our DFT code", "known_error": "In our tests on over 100 crystals, our DFT code's and VASP's mean charges of an element differed by 0.01 e in the median, and by about 0.3 e at most, in perchlorates, where our DFT code's match a calculation with all the electrons."}, "notes": ["Sites are numbered by element in the order of the structure's list, and are given only where an element's atoms differ by 0.05 e or more.", "A Bader charge is not an oxidation state: in a salt it's usually smaller, and in an alloy it also counts how the atoms share the space.", "Our own script averages the atoms' charges, and gives any maximum of the density on a bond between two like atoms of a non-metal or metalloid to those atoms.", "The values leave out spin–orbit coupling.", "The remaining notes are on the crystal's structure and ground state.", "The gap of a halide in r²SCAN+rVV10 is typically 25 to 35% too narrow, by our tests.", "With spin–orbit coupling a gap in r²SCAN+rVV10 is usually too narrow, so it needn't be nearer the real one than the gap without."], "structure": {"cell": {"a": 7.789, "c": 9.672}, "sites": [["Cs", "2d", "1/3", "2/3", 0.3314], ["Rb", "1a", 0, 0, 0], ["Sb", "2d", "1/3", "2/3", 0.8089], ["Br", "3e", 0.5, 0, 0], ["Br", "6i", 0.1662, 0.8338, 0.6616]], "relaxed_in": "r²SCAN+rVV10", "starting_structure": "a calculated one, made by putting other elements into a structure from the Materials Project or the Crystallography Open Database and relaxing it with the learned potential PET-OMat"}, "values": {"mean_charges_e": {"Cs": 0.87, "Rb": 0.89, "Sb": 1.4, "Br": -0.6}, "charges_of_unlike_sites_e": {"Br1": -0.65, "Br2": -0.58}, "mean_basin_volumes_Å3": {"Cs": 39.4, "Rb": 32.9, "Sb": 19.9, "Br": 39.6}}, "ground_state": {"method": "r²SCAN+rVV10", "program": "our DFT code", "energy_above_hull_meV_per_atom": 6, "magnetic_order": "none"}, "run_times": {"this_property": ["Our DFT code, r²SCAN+rVV10 single point with Bader charges (14 atoms, 100 k-points): 46 s on 4 vCPUs (Intel Xeon)."]}}